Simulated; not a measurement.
{"material": "amorphous H₃₇C₃₅B₂₈ at 2.288 g/cm³", "family": "covalent amorphous films", "design": {"base": "C", "second": "B", "second_percent": 28, "third": "H", "third_percent": 37, "fourth": null, "fourth_percent": 0, "packing": 100}, "nominal_atomic_percent": {"B": 28.0, "C": 35.0, "H": 37.0}, "method": "One cell of this glass, which learned potentials quenched from the melt and DFT then relaxed. One cell's values scatter about the glass's. Springs hindered gas molecules from forming while it was hot, and where there is Si they also hinder any O from bonding to C or H. The density is an input. So fast a quench leaves far more dangling bonds than a real film has, and the composition may really crystallise or unmix. VASP then calculated the cells in r²SCAN+rVV10 at one k-point, without spin. A cell counts as relaxed if no force is over 0.15 eV/Å. A learned potential proposes how the ions follow a strain or a field, and directions in which it slides are pinned. That can leave one cell's modulus a fifth too high. The moduli are Voigt's averages, an upper bound. Neighbours are counted within 0.4 Å of the sum of their covalent radii but not across four-membered rings, and their means are over the atoms other than hydrogen. The mean bond length averages each kind of bond's median, and leaves out bonds to hydrogen. The formation energy is from the elements' crystals and molecules, whose runs had their own cutoff and k-meshes, with no correction. The electrons' responses are plain r²SCAN's. The spectrum is of independent electrons on a finer mesh, with the empty bands raised by HSE06's shift. The index is at 633 nm, from ε∞ in a finite field, with that spectrum's dispersion. A defect's absorption can pull a cell's index below √ε∞.", "check_against_measurements": {"summary": "Against measurements on deposited films, at their measured densities, this method's mean error, and its root-mean-square error in a change, were: Young's modulus 15% high and 31% (9 cases, and 4 with no value); index 31% high and 76% (10 cases, and 7 with no value); dielectric constant κ 4% low and 23% (13 cases, and 1 with no value). Over amorphous materials of all sorts, they were 1% high and 2% for 50 bond lengths, and 1% high and 13% for 53 coordination numbers. The index did no better than predicting no change. No formation energy or thermal conductivity was compared.", "properties": {"Young's modulus": {"bar": "missed, with an error in a change of 31%, against a bar of 22% and 143% for predicting no change", "least_change_taken_as_resolved": "37%"}, "dielectric constant κ": {"bar": "missed, with an error in a change of 23%, against a bar of 15% and 40% for predicting no change", "least_change_taken_as_resolved": "27%"}, "mean bond length": {"bar": "missed, with an error in a change of 2.7% among films, against a bar of 2% and 22% for predicting no change", "least_change_taken_as_resolved": "4%"}, "mean coordination number": {"bar": "missed, with an error in a change of 13% (15% among films), against a bar of 10% and 69% for predicting no change", "least_change_taken_as_resolved": "17%"}}, "failed": {"refractive index": "an error in a change of 76%, against a bar of 3.5% and 18% for predicting no change"}}, "atoms_in_the_cell": {"B": 38, "C": 47, "H": 50}, "density_g_per_cm3": 2.288, "youngs_modulus_gpa": 301.974, "mean_coordination": 4.541, "mean_bond_length_angstrom": 1.629, "formation_energy_ev_per_atom": 0.243, "pressure_gpa": 22.035, "bulk_modulus_gpa": 209.26, "shear_modulus_gpa": 119.879, "failures": [], "structure_from_the_learned_potential": {"cubic_cell_side_angstrom": 9.063, "positions_angstrom": {"B": [[6.387, 0.758, 5.594], [6.862, 7.777, 1.824], [4.834, 2.875, 5.224], [1.636, 8.261, 6.506], [4.346, 6.131, 8.79], [6.93, 5.063, 1.642], [4.908, 0.199, 0.141], [4.344, 0.015, 6.237], [3.113, 5.24, 0.677], [3.742, 4.588, 7.787], [6.593, 2.753, 0.83], [6.333, 6.88, 7.095], [5.325, 8.425, 1.781], [1.552, 5.463, 7.87], [2.892, 8.962, 5.419], [7.7, 8.25, 0.297], [6.594, 0.013, 2.933], [6.687, 0.318, 8.538], [3.663, 6.47, 6.327], [6.184, 5.103, 0.086], [8.817, 5.081, 5.784], [0.707, 5.841, 4.417], [4.096, 7.628, 5.185], [8.2, 5.874, 3.304], [4.878, 7.588, 6.719], [1.641, 3.234, 2.165], [5.815, 1.113, 1.682], [6.023, 7.924, 0.258], [7.928, 0.08, 1.802], [3.957, 8.672, 7.895], [1.075, 6.909, 9.035], [3.832, 7.162, 2.606], [8.104, 7.916, 5.132], [2.253, 6.868, 7.222], [8.513, 1.809, 1.333], [8.302, 7.292, 7.27], [7.485, 6.237, 6.143], [7.596, 6.181, 0.458]], "C": [[7.054, 3.587, 2.08], [0.304, 4.738, 7.26], [4.55, 3.268, 8.251], [3.96, 3.036, 3.458], [2.586, 4.619, 5.337], [3.018, 0.976, 4.268], [8.286, 2.827, 2.51], [2.138, 3.226, 5.173], [3.915, 2.741, 0.418], [0.436, 5.026, 3.14], [7.42, 2.934, 5.866], [6.28, 2.242, 5.061], [8.483, 3.67, 5.106], [0.029, 8.276, 6.331], [7.185, 1.251, 0.724], [0.676, 1.876, 0.475], [1.202, 0.925, 8.594], [3.734, 7.126, 7.762], [2.829, 0.297, 6.966], [1.347, 3.01, 0.682], [3.769, 3.955, 1.299], [1.649, 8.862, 2.551], [2.273, 7.511, 2.967], [0.229, 8.518, 2.332], [1.663, 7.077, 4.294], [4.588, 6.787, 3.908], [0.461, 3.507, 3.078], [0.651, 1.444, 4.346], [3.375, 2.396, 4.708], [6.78, 0.993, 7.134], [6.014, 6.516, 8.569], [4.458, 1.503, 1.02], [7.387, 6.385, 2.161], [4.997, 4.324, 5.735], [8.169, 6.339, 4.788], [2.498, 7.35, 5.484], [0.69, 2.963, 4.488], [7.899, 1.986, 6.934], [6.839, 8.728, 4.527], [3.04, 3.753, 2.546], [3.765, 6.586, 1.144], [1.786, 1.009, 3.44], [6.003, 3.615, 8.676], [2.028, 1.442, 7.454], [3.772, 4.959, 6.213], [1.583, 5.556, 0.41], [8.611, 7.101, 8.765]], "H": [[6.683, 3.464, 7.856], [1.885, 0.312, 0.118], [8.804, 1.545, 6.566], [3.67, 1.127, 1.668], [5.946, 1.664, 7.322], [0.915, 7.851, 4.428], [0.984, 5.443, 2.318], [7.896, 2.188, 3.288], [0.249, 7.566, 1.816], [4.956, 0.868, 5.721], [2.602, 2.32, 7.68], [8.56, 4.741, 7.993], [1.949, 2.941, 6.181], [1.728, 5.176, 5.722], [6.972, 3.762, 6.395], [3.156, 7.403, 0.787], [6.325, 3.553, 2.893], [6.158, 7.909, 4.679], [4.765, 4.221, 1.6], [2.141, 0.055, 1.617], [4.512, 2.274, 2.937], [0.547, 3.686, 7.17], [6.475, 2.205, 3.999], [2.455, 4.434, 7.725], [0.459, 0.218, 8.27], [6.34, 5.757, 6.345], [5.575, 4.847, 4.971], [2.909, 2.395, 0.201], [2.849, 4.746, 2.935], [4.218, 5.796, 4.115], [0.82, 0.964, 5.291], [1.807, 3.516, 8.927], [7.897, 3.999, 4.254], [5.661, 4.283, 6.576], [5.706, 5.248, 1.293], [4.738, 3.785, 3.664], [8.194, 2.499, 7.844], [4.547, 2.505, 7.47], [8.749, 1.085, 4.031], [1.838, 6.853, 2.231], [1.323, 1.718, 6.697], [1.899, 1.826, 2.68], [5.648, 6.628, 3.791], [4.233, 8.491, 2.331], [2.772, 5.081, 4.384], [3.859, 0.627, 3.67], [8.904, 8.233, 3.313], [0.79, 4.929, 0.787], [8.731, 0.139, 6.728], [1.775, 7.837, 0.095]]}}, "structure_relaxed_by_dft": {"cubic_cell_side_angstrom": 9.063, "positions_angstrom": {"B": [[6.313, 0.717, 5.625], [6.844, 7.723, 1.824], [4.843, 2.89, 5.169], [1.63, 8.301, 6.556], [4.365, 6.149, 8.718], [6.873, 5.038, 1.76], [4.92, 0.152, 0.152], [4.363, 0.049, 6.197], [3.292, 5.022, 0.194], [3.824, 4.448, 7.673], [6.581, 2.727, 0.928], [6.316, 6.855, 7.1], [5.307, 8.435, 1.822], [1.628, 5.609, 7.971], [2.919, 9.007, 5.382], [7.71, 8.171, 0.317], [6.555, 8.978, 2.95], [6.772, 0.286, 8.566], [3.657, 6.469, 6.294], [6.225, 5.064, 0.112], [8.781, 5.07, 6.011], [0.669, 5.857, 4.474], [4.062, 7.639, 5.135], [8.148, 5.865, 3.395], [4.905, 7.614, 6.668], [1.5, 3.422, 2.099], [5.788, 1.07, 1.502], [5.98, 7.895, 0.264], [7.893, 0.035, 1.82], [4.0, 8.708, 7.85], [1.144, 7.086, 8.893], [3.601, 7.004, 2.578], [8.097, 7.944, 5.152], [2.274, 6.91, 7.254], [8.502, 1.829, 1.409], [8.295, 7.18, 7.292], [7.455, 6.135, 6.173], [7.598, 6.18, 0.531]], "C": [[6.992, 3.561, 2.19], [0.496, 4.722, 7.406], [4.701, 3.199, 8.17], [3.899, 3.119, 3.349], [2.574, 4.63, 5.277], [3.028, 0.995, 4.203], [8.238, 2.804, 2.601], [2.152, 3.224, 5.134], [3.925, 2.656, 0.272], [0.363, 5.013, 3.224], [7.404, 2.889, 5.902], [6.269, 2.203, 5.076], [8.472, 3.689, 5.218], [0.004, 8.226, 6.398], [7.21, 1.212, 0.766], [0.631, 1.998, 0.511], [1.223, 1.053, 8.644], [3.769, 7.169, 7.734], [2.812, 0.343, 6.984], [1.134, 3.233, 0.652], [3.749, 3.879, 1.135], [1.605, 8.845, 2.55], [2.158, 7.476, 2.992], [0.171, 8.532, 2.379], [1.589, 7.11, 4.345], [4.494, 6.755, 3.828], [0.42, 3.499, 3.142], [0.666, 1.429, 4.368], [3.388, 2.433, 4.616], [6.776, 0.954, 7.153], [5.994, 6.486, 8.598], [4.416, 1.472, 0.982], [7.32, 6.364, 2.256], [5.017, 4.341, 5.639], [8.154, 6.387, 4.835], [2.466, 7.397, 5.499], [0.692, 2.957, 4.528], [7.929, 1.9, 6.892], [6.797, 8.705, 4.543], [2.966, 3.794, 2.377], [3.405, 6.497, 1.034], [1.773, 1.018, 3.403], [6.112, 3.562, 8.726], [1.979, 1.509, 7.43], [3.775, 4.957, 6.165], [2.004, 5.885, 0.51], [8.627, 6.992, 8.781]], "H": [[6.886, 3.399, 7.989], [1.977, 0.565, 0.195], [8.748, 1.408, 6.404], [3.666, 1.152, 1.7], [5.984, 1.663, 7.384], [0.871, 7.906, 4.478], [0.829, 5.463, 2.37], [7.865, 2.164, 3.386], [0.16, 7.549, 1.912], [4.921, 0.934, 5.647], [2.519, 2.428, 7.574], [8.774, 4.532, 8.145], [2.037, 2.93, 6.143], [1.728, 5.167, 5.707], [6.919, 3.644, 6.492], [3.296, 7.498, 0.636], [6.267, 3.518, 3.008], [6.141, 7.842, 4.656], [4.745, 4.134, 1.467], [2.103, 9.05, 1.611], [4.509, 2.403, 2.828], [0.891, 3.739, 7.167], [6.48, 2.133, 4.012], [2.685, 4.095, 7.9], [0.515, 0.279, 8.389], [6.287, 5.75, 6.365], [5.596, 4.877, 4.876], [2.946, 2.369, 9.032], [2.837, 4.829, 2.715], [4.228, 5.754, 4.142], [0.889, 0.928, 5.296], [1.733, 3.572, 8.906], [7.897, 4.048, 4.366], [5.691, 4.273, 6.471], [5.687, 5.213, 1.321], [4.596, 3.933, 3.57], [8.341, 2.377, 7.78], [4.736, 2.453, 7.368], [8.755, 1.049, 4.095], [1.602, 6.85, 2.318], [1.236, 1.703, 6.681], [1.865, 1.802, 2.647], [5.557, 6.656, 3.639], [4.182, 8.36, 2.256], [2.745, 5.08, 4.311], [3.861, 0.639, 3.587], [8.885, 8.317, 3.395], [1.413, 5.317, 1.19], [8.68, 0.022, 6.929], [1.618, 8.064, 0.206]]}}, "run_times": ["melt and quenches on learned NEPs in LAMMPS, and an anneal on PET-MAD-S 1.6, 6 runs (133 to 136 atoms): 9,072 to 10,923 s each on 4 vCPUs (AMD EPYC).", "r²SCAN+rVV10 relaxation in VASP, 6 runs (133 to 136 atoms): 399 to 1,210 s each on 16 vCPUs (AMD EPYC, Intel Xeon).", "r²SCAN response to a field in VASP, 4 runs (135 to 136 atoms): 341 to 740 s each on 16 vCPUs (AMD EPYC, Intel Xeon).", "r²SCAN+rVV10 force constants in VASP, 3 runs (135 to 136 atoms): 536 to 1,068 s each on 16 vCPUs (AMD EPYC).", "r²SCAN+rVV10 elastic constants in VASP, 6 runs (133 to 136 atoms): 945 to 3,603 s each on 16 vCPUs (AMD EPYC, Intel Xeon).", "HSE06 levels in VASP, 4 runs (135 to 136 atoms): 53 to 91 s each on 16 vCPUs (AMD EPYC, Intel Xeon).", "r²SCAN optical spectrum in VASP, 4 runs (135 to 136 atoms): 239 to 394 s each on 16 vCPUs (AMD EPYC).", "r²SCAN+rVV10 force constants in VASP, with no result: 679 s on 16 vCPUs (AMD EPYC)."]}